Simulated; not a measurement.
{"formula": "Zr2Tc", "space_group": "Cmcm", "property": "optical response and colour of a metal", "method": {"name": "r²SCAN", "program": "dft", "known_error": "In our tests on 21 metals, its reflectance near 633 nm missed the measured one by 4 percentage points in the median, but by 19 to 28 in copper, TiN and AuAl₂, and in an earlier test by 38 in VN."}, "notes": ["The spectrum is that of independent particles, without local fields or spin–orbit coupling. The free electrons' damping isn't calculated, but taken as 0.1 eV. The transitions between bands are smeared by 0.1 eV, and their lifetimes, which would smooth peaks and dips, are left out.", "A reflectance is a flat surface's at normal incidence, and the colour is that of its mirror reflection in daylight. They and ε are means over polarisations. The film is free-standing and has that mean ε, and the sunlight is AM1.5G. The sphere is far smaller than the wavelength, and a value for a range is a mean over photon energy. The dip is the lowest clear local minimum from 390 to 750 nm, and its place is only rough.", "The lowest plasmon is taken as the first energy at which ε₁ rises through zero with an ε₂ under 2, or under 5 if that zero is sharp. The strongest peak of energy loss can lie far higher. Over 8 eV ε₁ often grazes zero, so the plasmon can be many eV wide, and another zero could have counted. Its energy hasn't been tested against measurement."], "values": {"unscreened_plasma_energy_of_free_electrons_eV": 4.72, "least_unscreened_plasma_energy_over_polarisations_eV": 3.72, "polarisation_of_plasmon_and_onset": "along a", "lowest_plasmon_eV": 10.94, "interband_onset_eV": null, "reflectance_percent": {"450 nm": 55, "550 nm": 54, "633 nm": 52, "650 nm": 53}, "permittivity_at_633_nm": {"ε1": 6.3, "ε2": 23}, "dip_in_reflectance": {"wavelength_nm": 610, "reflectance_percent": 52}, "interband_ε2": {"0.5 eV": 57, "0.75 eV": 44, "1 eV": 31, "1.25 eV": 27, "1.5 eV": 23, "2 eV": 22, "3 eV": 23, "5 eV": 12}, "colour_CIELAB": {"L*": 78, "a*": -1, "b*": -2, "C*": 2}, "sunlight_absorbed_by_an_opaque_piece_percent": 42, "daylight_through_a_10_nm_film_percent": 18, "width_of_hyperbolic_range_eV": 0.0, "absorption_of_a_small_sphere_in_water_um2_per_um3": {"400 to 700 nm": 9.9, "700 to 1350 nm": 5.2}, "mean_interband_ε2_from_800_to_2500_nm": 35}, "structure": {"cell": {"a": 3.344, "b": 14.447, "c": 4.871}, "sites": [["Zr", "4c", 0, 0.0749, 0.25], ["Zr", "4c", 0, 0.7744, 0.25], ["Tc", "4c", 0, 0.4214, 0.25]], "relaxed_in": "r²SCAN", "starting_structure": "a calculated one from the Open Quantum Materials Database"}, "ground_state": {"method": "r²SCAN", "program": "dft", "energy_above_hull_meV_per_atom": 0, "magnetic_order": "none"}, "notes_on_the_results": {"notes": ["The free electrons' plasma energy is 4.72 eV (5.2 along a, 3.7 along b and 5.1 along c). The plasmon is given for light polarised along a, where the crystal conducts best. That polarisation's ε₁ first rises through zero at 1.25 eV, but with an ε₂ of 26 that is too damped to count as a plasmon. The lowest zero that is sharp, or has little loss, is the plasmon at 10.94 eV.", "For light polarised along a, the ε₂ of the transitions between bands is already over 1 at 0.3 eV, the lowest energy that is looked at, so no onset is given. A clear window, in which it stays under 1 just above the plasmon, is looked for only where the plasmon lies under 5 eV.", "At 633 nm, depending on the polarisation, it reflects 54% along a, 52% along b and 50% along c, a contrast of 5 points by the unrounded values.", "The absorption of a small sphere of it in water has no strong, clear peak between 0.5 and 5 eV, but rises to 44 μm² per μm³ by 5 eV. The sphere's plasmon needs ε₁ near −3.5 and a small ε₂.", "From 1.21 eV to 1.53 eV, ε₁ is negative for one polarisation and positive for another, and that is the widest of several such stretches. But to count as hyperbolic it has to be larger in size than ε₂ in both, and no such range is 0.05 eV wide. Within that stretch it comes nearest at 1.43 eV, where ε is 3.3 + 24i along a, 2.8 + 27i along b and −3.1 + 24i along c."]}, "run_times": {"this_property": ["r²SCAN single point with independent-particle optics (6 atoms, 560 k-points, 280-point k-mesh for the optics, 106 bands, k·p interpolation between the k-points): 2.2 min on 4 vCPUs (Intel Xeon)."]}}